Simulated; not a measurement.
{"formula": "La3CeNd2N6", "space_group": "C2/m", "property": "orbital make-up of the electronic states", "method": {"name": "r²SCAN, with Löwdin's projections of the states", "program": "our DFT code", "known_error": "In our tests on 61 crystals, our DFT code and VASP agreed within 0.05 eV on a centre and 1 point on a share nine times in ten, but another choice of orbitals often changes a share by 10 to 60% of itself, and typically moves a centre by 0.1 eV, or by 0.3 for an early metal's d and 0.7 for a metal's p."}, "notes": ["Our DFT code projects the states on free atoms' orbitals, made orthogonal by Löwdin's method, and our own script averages over energy, so counts and shares are approximate.", "A shell's centre is the mean energy of the middle 80% of its filled states, over all its element's atoms, and its marks are the means around their 10% and 90% points. Its count includes its share of the bonds, so a formally empty shell has one too.", "What a shell has below the lowest energy that is counted, as in the 2s bands of N, O and F, is left out, so its count can be short.", "Energies are from the Fermi level, and states are counted down to −12 eV. A shell may have gaps between its marks, so its centre is a mean and needn't be a level. Weight in a distant band can pull a mark far out, and the centre too.", "Densities of states are of both spins, and are converged to about 5%, except beside narrow peaks and in dips. Those at the Fermi level are averaged over about 0.1 eV, so beside a steep edge they take in its tail.", "The rest of the states lies in shells that aren't named, such as most elements' outer s, or in no orbital, as between the atoms. Most metals' empty p shells aren't projected on, so their neighbours' counts and shares take in part of that weight.", "The d shells of La, Ce and Nd are wide enough to take in part of the neighbours' states, so their weight in the filled states and at the Fermi level can be too high.", "The f shell of La is empty in the free atom, so its count is mixed in from other states, and its weight in the filled states and at the Fermi level depends much on the projection.", "These states are calculated without spin–orbit coupling, which would split Ce 4f.", "The remaining notes are on the crystal's structure and ground state.", "Nd is calculated as trivalent, with its 4f electrons held in the core, so their moment and levels are left out. Its PAW file is pslibrary's, regenerated with an added f projector that was set by agreement with VASP.", "r²SCAN leaves the 4f electron of trivalent Ce at the Fermi level, which can make an insulator a metal. A partly filled 4f shell has several states in r²SCAN, and a calculation can end in one that is up to 0.1 eV per atom above the lowest."], "structure": {"cell": {"a": 6.356, "b": 11.006, "c": 6.382, "beta": 109.38}, "sites": [["La", "2a", 0, 0, 0], ["La", "4g", 0, 0.334, 0], ["Ce", "2d", 0, 0.5, 0.5], ["Nd", "4h", 0, 0.1667, 0.5], ["N", "4i", 0.2595, 0, 0.7397], ["N", "8j", 0.2386, 0.3403, 0.7373]], "relaxed_in": "r²SCAN", "starting_structure": "a calculated one from the Alexandria database"}, "values": {"filled_shells": {"La 5d": {"electrons_per_atom": 1.5, "centre_eV": -2.52, "lower_mark_eV": -3.6, "upper_mark_eV": -1.0}, "La 4f": {"electrons_per_atom": 0.2, "centre_eV": -2.19, "lower_mark_eV": -3.2, "upper_mark_eV": -1.4}, "Ce 5d": {"electrons_per_atom": 1.7, "centre_eV": -2.72, "lower_mark_eV": -3.6, "upper_mark_eV": -1.6}, "Ce 4f": {"electrons_per_atom": 0.9, "centre_eV": -1.75, "lower_mark_eV": -2.8, "upper_mark_eV": -0.2}, "Nd 5d": {"electrons_per_atom": 1.5, "centre_eV": -2.53, "lower_mark_eV": -3.5, "upper_mark_eV": -1.1}, "N 2p": {"electrons_per_atom": 4.0, "centre_eV": -2.44, "lower_mark_eV": -3.4, "upper_mark_eV": -1.6}}, "states_at_the_fermi_level_per_eV_per_atom": 0.24, "mean_states_per_eV_per_atom_in_ranges_from_the_fermi_level": {"−1.5 to 0 eV": 0.14, "−0.3 to 0 eV": 0.17, "0 to 0.3 eV": 0.49, "0 to 1.5 eV": 0.95}, "shares_at_the_fermi_level_percent": {"Ce 4f": 34, "La 5d": 31, "Nd 5d": 20, "N 2p": 6, "Ce 5d": 5, "La 4f": 3, "the rest": 1}, "states_at_the_fermi_level_per_eV_per_atom_of_its_element": {"La 5d": 0.3, "La 4f": 0.027, "Ce 5d": 0.15, "Ce 4f": 1.0, "Nd 5d": 0.29, "N 2p": 0.031}}, "ground_state": {"method": "r²SCAN", "program": "our DFT code", "energy_above_hull_meV_per_atom": 1, "magnetic_order_without_the_4f_moments_of_Nd": "none"}, "notes_on_the_results": {"notes": ["Within 1.5 eV of the Fermi level the density of states, per eV and atom and averaged over about 0.1 eV, is highest (2.56) at +0.65 eV. It stays above half of that from +0.48 to +0.83 eV. Unaveraged, it is under 0.002, as in a gap or a very light band, from about −1.13 to −0.78 eV.", "The remaining notes are on the crystal's structure and ground state.", "The ground state's Fermi level lies about 0.8 eV above a gap of about 0.3 eV, with 1 electron between them for every 12 atoms."]}, "run_times": {"this_property": ["Our DFT code, r²SCAN single point with density of states (12 atoms, 294 k-points, 1,859-point k-mesh for the density of states): 90 s on 16 vCPUs (Intel Xeon)."]}}